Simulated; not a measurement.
{"formula": "Tl2PuSbSe4", "space_group": "P2/m", "property": "band gap", "method": {"name": "HSE06, without phonons or spin–orbit coupling", "program": "dft", "known_error": "We have no test on such magnets, and in our tests on four magnetic dioxides of actinides HSE06 missed the measured gap by 0.3 eV on average."}, "notes": ["Whether the gap is direct is judged in the zone of the magnetic cell, which is twice as large as the crystal's primitive cell and folds its bands.", "Spin–orbit coupling, which is left out, may narrow this gap.", "In our tests on 202 insulators with thallium, it took 0.15 eV off the gap in the median, and up to 1.0.", "HSE06 with spin–orbit coupling isn't set up here for magnets.", "The remaining notes are on the crystal's structure and ground state.", "A partly filled 5f shell has several states in r²SCAN, and a calculation can end in one that is up to 0.1 eV per atom above the lowest, with another gap and another ranking of the magnetic orders.", "r²SCAN puts the filled 5f levels of plutonium too high and the empty ones too low, so the real gap may be much wider than r²SCAN's.", "The ground state's two gaps alone don't show whether spin–orbit coupling has inverted the bands.", "r²SCAN+rVV10 can choose the wrong magnetic order, or give one to a crystal that really has none."], "caution": "The crystal's structure or ground state is in some doubt; see the notes after the results.", "values": {"band_gap_eV": 1.06, "gap_type": "indirect", "least_direct_gap_eV": 1.1, "band_gap_with_spin_orbit_eV": null}, "structure": {"cell": {"a": 7.316, "b": 4.225, "c": 7.923, "beta": 107.89}, "sites": [["Tl", "1a", 0, 0, 0], ["Tl", "1e", 0.5, 0.5, 0], ["Pu", "1f", 0, 0.5, 0.5], ["Sb", "1g", 0.5, 0, 0.5], ["Se", "2m", 0.2386, 0, 0.7097], ["Se", "2n", 0.2654, 0.5, 0.2901]], "relaxed_in": "r²SCAN+rVV10", "starting_structure": "a calculated one from the Alexandria database"}, "ground_state": {"method": "r²SCAN+rVV10", "program": "dft", "energy_above_hull_meV_per_atom": 6, "band_gap_eV": 0.63, "band_gap_with_spin_orbit_eV": 0.15, "magnetic_order": "antiferromagnetic"}, "notes_on_the_results": {"notes": ["The remaining notes are on the crystal's structure and ground state.", "The ground state's moments on plutonium are the spins alone, without the orbital moments that spin–orbit coupling brings. The real moments on plutonium, and their order, may be quite different, or they may vanish."]}, "run_times": {"this_property": ["HSE06 single point with band energies (16 atoms, 3×3×3 k-mesh, bands at 9 k-points, spin-polarised): 17 min on 16 vCPUs (Intel Xeon).", "HSE06 single point with band energies (16 atoms, 3×3×3 k-mesh, bands at 9 k-points, spin-polarised): 6.8 min on 32 vCPUs (AMD EPYC).", "PBEsol+U single point, 2 runs (16 atoms, 6 k-points, spin-polarised): 17 to 18 s each on 4 vCPUs.", "PBEsol+U search for the lowest filling of the orbitals (16 atoms, 6 k-points, spin-polarised, light settings): 54 s on 4 vCPUs (AMD EPYC).", "Together these used 8.3 vCPU-hours."]}}